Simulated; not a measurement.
{"kind": "a ferroelectric domain wall in a random alloy", "material": "Al₀.₆₆₇Lu₀.₃₃₃N", "phase": "wurtzite (P6₃mc), whose non-polar parent has flat hexagonal layers. That phase is assumed, and needn't be the stable one, nor switch in practice", "condition": "on its own relaxed lattice", "wall": "180° wall on (11-20), the armchair inversion boundary", "method": "Plane-wave PAW DFT at 0 K, with no applied field and no zero-point energy, in the DFT code, whose builds are named with the runs below. The main method is r²SCAN+rVV10, on whose forces the structures were relaxed. The periodic cell has 240 sites and two walls, and is 25 Å long. It holds one random arrangement (number 1), with the guests spread evenly over the planes, and its lattice is the single domain's, relaxed in the host's shape. The wall's energy is the mean of four walls, from two cells in which the domains have changed places, so that the alloy's local preference for either domain cancels. One wall was then put at four places, 1.7 Å apart, which climbing elastic bands join, with the wall held flat, so that all the rows of atoms in one plane reverse together. A wall that moves row by row meets lower barriers. The learned potential PET-MAD proposed starts and steps. It relaxed 6 shaken copies of each single domain, 11 of each place of the wall and several starting paths for each band, and DFT tried the lowest. A copy of a single domain in which a row had reversed wasn't counted, though in a rich alloy one can be lower. The values in r²SCAN, PBEsol, LDA and HSE06 are single points on the main method's structures, stretched as each one's lattice of the pure host is, which tend to agree better than separate relaxations would. In a rich alloy the pure host's stretch leaves the other methods under stress. The DFT code's energies are on a shifted 2×2×1 k-mesh, at a cutoff of 540 eV (510 in HSE06). Its search for lower electronic states was on for each of those points, which were closed shells, without spin.", "numerical_checks": "One arrangement in a small cell is only a sample. Along one series of AlScN the wall's energy strayed from a smooth trend by up to about 20%. Barriers hold only for the cell that is named, since in AlN eight lone defects' effects on one changed by 100% of their mean size, on average, in a cell of twice the area.", "series": ["The 180° wall on (11-20), the armchair inversion boundary, in AlN alloyed with Lu, in arrangement 1, changing the share of its Al that is replaced", "The 180° wall on (11-20), the armchair inversion boundary, in AlN with about 33% of its Al replaced, in arrangement 1, changing the guests"], "lab_check": "No measured barrier or binding energy was found, nor any directly measured wall energy, so those are unchecked. The main method met five of six marks on walls' structure and gap, which were set beforehand. At GaN's (10-10) wall one domain's Ga layers lie 7.5 pm along c from the other's N layers, against a measured 8 ± 1 (7% less), and the wall expands by 4.7 pm, against 0 ± 4, which is the miss (1.7% of the planes' spacing; Labat et al., doi:10.1021/acsnano.5b03857). That plane is lower than (11-20), as is seen. The gap there is unchanged within 0.4%, where luminescence suggests a fall of 0.55% (arXiv:1607.04036). That met its mark only barely, so small changes of a gap shouldn't be trusted. In GaN with 31% Sc, the steps between facing columns are 2% larger for the metals, and 15% smaller for N, than those imaged in a film that its authors modelled at that share (arXiv:2312.08645).", "wall_energy_mJ_per_m2": {"r²SCAN+rVV10": 235, "r²SCAN": 226, "PBEsol": 219, "LDA": 230, "HSE06": 224}, "mean_barrier_of_the_three_steps_in_both_directions_mJ_per_m2": {"r²SCAN+rVV10": 168, "r²SCAN": 168, "PBEsol": 152, "LDA": 158, "HSE06": 169}, "agreement": "The methods agree on the sign of the wall's energy, and span 7% of the largest value. The methods agree on the sign of the mean barrier to one step of the wall, and span 10% of the largest value.", "frame": "The wall lies in the xy plane, with the domain A above it and B below, and a step moves it upwards, so that B grows. From the non-polar parent, A's cations are shifted against its anions towards +x, and B's towards −x, and at a 90° wall both towards +z as well. A row is a line of atoms along x.", "steps": [{"band": 1, "cations_in_the_rows_that_reverse": {"Al": 6, "Lu": 2}, "barrier_upwards_and_downwards_eV": {"r²SCAN+rVV10": [1.146, 1.418], "r²SCAN": [1.153, 1.421], "PBEsol": [1.061, 1.257], "LDA": [1.075, 1.281], "HSE06": [1.16, 1.446]}}, {"band": 2, "cations_in_the_rows_that_reverse": {"Lu": 3, "Al": 5}, "barrier_upwards_and_downwards_eV": {"r²SCAN+rVV10": [1.267, 0.926], "r²SCAN": [1.262, 0.919], "PBEsol": [1.15, 0.879], "LDA": [1.203, 0.917], "HSE06": [1.267, 0.889]}}, {"band": 3, "cations_in_the_rows_that_reverse": {"Al": 5, "Lu": 3}, "barrier_upwards_and_downwards_eV": {"r²SCAN+rVV10": [1.088, 1.499], "r²SCAN": [1.111, 1.517], "PBEsol": [0.988, 1.334], "LDA": [1.012, 1.368], "HSE06": [1.096, 1.547]}}], "in_r²SCAN+rVV10": {"lattice_Å": {"a": 3.317, "c": 5.088}, "shift_between_the_domains_as_a_share_of_the_pure_host's": 0.917, "wall's_area_in_the_cell_Å2": 116.9, "pure_host's_wall_energy_mJ_per_m2": 299, "bonds_and_charges": {"about": "An ion's neighbours are the counter-ions within 1.27 times the mean of its three shortest bonds.", "in_a_single_domain": {"Al": {"ions_by_number_of_neighbours": {"4": 80}, "shortest_mean_longest_bond_Å": [1.841, 1.924, 2.063], "least_and_most_Bader_charge": [2.47, 2.5]}, "N": {"least_and_most_Bader_charge": [-2.5, -1.84]}, "Lu": {"ions_by_number_of_neighbours": {"4": 35, "5": 5}, "shortest_mean_longest_bond_Å": [2.082, 2.176, 2.677], "least_and_most_Bader_charge": [1.88, 1.95]}}, "within_2.9_Å_of_the_walls": {"Al": {"ions_by_number_of_neighbours": {"4": 43}, "shortest_mean_longest_bond_Å": [1.83, 1.918, 2.059], "least_and_most_Bader_charge": [2.47, 2.5]}, "N": {"least_and_most_Bader_charge": [-2.5, -2.0]}, "Lu": {"ions_by_number_of_neighbours": {"4": 14, "5": 7}, "shortest_mean_longest_bond_Å": [2.082, 2.202, 2.729], "least_and_most_Bader_charge": [1.9, 1.96]}}}}, "gap_on_the_k-mesh,_which_misses_Γ,_in_a_single_domain_and_with_the_walls_eV": {"r²SCAN+rVV10": [3.75, 3.68], "HSE06": [4.58, 4.51]}, "structure_in_r²SCAN+rVV10": {"about": "The atoms within 2.9 Å of the plane where the domains were joined, in Å.", "cell": [[10.176, 0.0, 0.0], [0.0, 11.49, 0.0], [-0.051, 2.755, 24.901]], "atoms": ["Al -0.206 4.764 -2.440", "Al 2.196 6.588 -2.452", "N 0.308 6.610 -2.514", "N 2.619 4.671 -2.474", "Lu -0.189 10.526 -2.644", "Al 2.238 0.996 -2.470", "N 0.374 1.157 -2.498", "N 2.608 10.580 -2.424", "Lu 4.816 4.810 -2.433", "Al 7.454 6.608 -2.336", "N 5.597 6.813 -2.132", "N 8.057 4.856 -2.333", "Lu 4.867 10.496 -2.469", "Al 7.400 0.923 -2.683", "N 5.522 0.974 -2.756", "N 7.779 10.542 -2.657", "Al -0.265 2.049 -0.957", "Al 2.185 3.743 -0.842", "N 0.283 3.841 -0.833", "N 2.782 1.931 -0.874", "Al -0.160 7.428 -0.849", "Al 2.167 9.453 -0.920", "N 0.215 9.262 -0.953", "N 2.743 7.588 -0.901", "Lu 4.979 1.903 -0.928", "Al 7.499 3.854 -0.850", "N 5.597 3.881 -0.730", "N 7.940 2.035 -1.208", "Al 4.706 7.687 -0.731", "Lu 7.511 9.306 -0.904", "N 5.340 9.420 -0.626", "N 8.156 7.289 -0.788", "Lu 0.137 10.523 0.796", "Al 2.880 0.865 0.744", "N -0.150 1.234 0.796", "N 2.313 10.574 0.605", "Al 0.397 4.688 0.905", "Al 2.799 6.608 0.808", "N -0.033 6.518 0.886", "N 2.380 4.694 0.858", "Al 5.603 10.439 0.897", "Lu 7.869 1.141 0.799", "N 4.886 0.649 0.831", "N 7.584 10.546 0.825", "Lu 5.558 4.944 1.082", "Al 8.248 6.411 0.834", "N 4.668 6.897 0.936", "N 7.775 4.571 0.921", "Al 0.427 7.483 2.465", "Lu 3.019 9.555 2.359", "N -0.204 9.246 2.490", "N 2.265 7.547 2.324", "Al 0.447 1.962 2.468", "Al 2.869 3.716 2.490", "N -0.104 3.789 2.536", "N 2.439 1.817 2.408", "Al 5.517 7.566 2.434", "Lu 7.803 9.388 2.569", "N 5.317 9.525 2.598", "N 7.364 7.277 2.231", "Lu 5.307 1.826 2.606", "Al 8.155 3.697 2.592", "N 4.714 3.848 2.710", "N 7.451 1.960 2.733"]}, "run_times": ["r²SCAN+rVV10 relaxation of the unit cell, with starts or steps proposed by the learned potential PET-MAD, and its Berry phases (4 atoms): 26 s on 8 vCPUs (AMD EPYC).", "r²SCAN+rVV10 relaxations and elastic bands of a clean wall in the DFT code, with starts or steps proposed by the learned potential PET-MAD (60 atoms): 322 s on 8 vCPUs (AMD EPYC).", "r²SCAN+rVV10 single points, with a search for lower electronic states (60 atoms): 61 s on 8 vCPUs (AMD EPYC).", "r²SCAN+rVV10 relaxations of the alloy's two single domains, in the DFT code, with starts or steps proposed by the learned potential PET-MAD (240 atoms): 1,143 s on 16 vCPUs (Intel Xeon).", "r²SCAN+rVV10 relaxations of the alloy with the wall at one place, in the DFT code, with starts or steps proposed by the learned potential PET-MAD, 5 runs (240 atoms): 249 to 871 s each on 16 vCPUs (AMD EPYC 9R45, Intel Xeon).", "r²SCAN+rVV10 elastic bands of one step of the wall, in the DFT code, with starts or steps proposed by the learned potential PET-MAD, 3 runs (240 atoms): 4,082 to 6,700 s each on 16 vCPUs (Intel Xeon).", "r²SCAN+rVV10 single points, with a search for lower electronic states (240 atoms): 1,044 s on 16 vCPUs (AMD EPYC).", "r²SCAN relaxation of the unit cell, with starts or steps proposed by the learned potential PET-MAD, and its Berry phases (4 atoms): 22 s on 8 vCPUs (AMD EPYC).", "r²SCAN single points, with a search for lower electronic states (240 atoms): 1,336 s on 16 vCPUs (Intel Xeon).", "PBEsol relaxation of the unit cell, with starts or steps proposed by the learned potential PET-MAD, and its Berry phases (4 atoms): 20 s on 8 vCPUs (AMD EPYC).", "PBEsol single points, with a search for lower electronic states (240 atoms): 1,242 s on 16 vCPUs (AMD EPYC 9755).", "LDA relaxation of the unit cell, with starts or steps proposed by the learned potential PET-MAD, and its Berry phases (4 atoms): 17 s on 8 vCPUs (AMD EPYC).", "LDA single points, with a search for lower electronic states (240 atoms): 792 s on 16 vCPUs (Intel Xeon).", "HSE06 relaxation of the unit cell, with starts or steps proposed by the learned potential PET-MAD (4 atoms): 19 s on 8 vCPUs (AMD EPYC).", "HSE06 single points, with a search for lower electronic states (240 atoms): 356 s on one H100."]}